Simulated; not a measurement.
{"formula": "LaY2ScSb4", "space_group": "P2/m", "property": "relaxed structure and formation energy", "method": {"name": "r²SCAN+rVV10", "program": "dft"}, "notes": ["A learned potential took the relaxation's first steps, and DFT finished it. No distortion of lower symmetry was looked for, except any that an order of spins or orbitals brings, so the crystal may be unstable against one.", "The values with spin–orbit coupling rest on a further run, with no atom moved. All the others leave it out.", "The hull is built from a list of measured and predicted phases of these elements, in the same method. Most of those were relaxed by a learned potential and then loosely by DFT, which in a few left the potential's cell as it was.", "In our tests the cohesive energies of 22 transition metals missed by 0.4 eV per atom on average, and a compound carries its elements' errors in proportion.", "The states at the Fermi level are averaged over about 0.1 eV.", "A label such as Y1 counts that element's sites, in the structure's order.", "Our list of phases has no other structure of this formula, so none was compared."], "values": {"formation_energy_eV_per_atom": -1.32, "energy_above_hull_meV_per_atom": 45, "cohesive_energy_eV_per_atom": 4.86, "band_gap_eV": 0.0, "states_at_fermi_level_per_eV_per_atom": 0.11, "unenhanced_sommerfeld_coefficient_mJ_per_K2_per_mol_of_atoms": 0.27, "density_g_per_cm3": 5.9, "volume_Å3_per_atom": 29.84, "magnetic_order": "none", "formation_energy_with_spin_orbit_eV_per_atom": -1.323, "band_gap_with_spin_orbit_eV": 0.0, "states_at_fermi_level_with_spin_orbit_per_eV_per_atom": 0.13, "dimensions_of_bonding": 3, "is_polar": false, "nearest_neighbours_Å": {"Sc–Sb": 3.04, "Y–Sb": 3.05, "La–Sb": 3.16}, "neighbours": {"La": "6 Sb at 3.16 Å [octahedron]", "Y1": "6 Sb at 3.16 Å [octahedron]", "Y2": "6 Sb at 3.05 Å [octahedron]", "Sc": "6 Sb at 3.04 Å [octahedron]", "Sb1": "2 Sc at 3.04 Å, 3 Y (1 at 3.05 and 2 at 3.16 Å) and 1 La at 3.16 Å", "Sb2": "1 Sc at 3.04 Å, 3 Y (2 at 3.05 and 1 at 3.16 Å) and 2 La at 3.16 Å"}, "lowest_mixture_of_other_formulas": [{"formula": "YSb", "space_group": "Fm-3m", "share_of_atoms": 0.5, "formation_energy_eV_per_atom": -1.405, "structure_is_from": "the Materials Project"}, {"formula": "ScSb", "space_group": "Fm-3m", "share_of_atoms": 0.25, "formation_energy_eV_per_atom": -1.13, "structure_is_from": "the Materials Project"}, {"formula": "LaSb", "space_group": "Fm-3m", "share_of_atoms": 0.25, "formation_energy_eV_per_atom": -1.52, "structure_is_from": "the Materials Project"}], "energy_above_that_mixture_meV_per_atom": 45}, "structure": {"cell": {"a": 7.586, "b": 4.39, "c": 7.602, "beta": 109.47}, "sites": [["La", "1a", 0, 0, 0], ["Y", "1f", 0, 0.5, 0.5], ["Y", "1g", 0.5, 0, 0.5], ["Sc", "1e", 0.5, 0.5, 0], ["Sb", "2m", 0.2641, 0, 0.7551], ["Sb", "2n", 0.2639, 0.5, 0.2544]], "relaxed_in": "r²SCAN+rVV10", "before_relaxation": {"source": "a calculated one from the Alexandria database", "space_group": "P2/m", "cell": {"a": 7.609, "b": 4.41, "c": 7.63, "beta": 109.47}, "sites": [["La", "1a", 0, 0, 0], ["Y", "1f", 0, 0.5, 0.5], ["Y", "1g", 0.5, 0, 0.5], ["Sc", "1e", 0.5, 0.5, 0], ["Sb", "2m", 0.2643, 0, 0.7557], ["Sb", "2n", 0.2637, 0.5, 0.2539]]}}, "notes_on_the_results": {"notes": ["The formation energy is relative to double hcp La, hcp Y (ferromagnetic in r²SCAN+rVV10, unlike the real metal; the moments lower that metal by about 40 meV per Y atom), hcp Sc (ferromagnetic in r²SCAN+rVV10, unlike the real metal; the moments lower that metal by about 40 meV per Sc atom) and rhombohedral Sb.", "No lower state came from starting with parallel spins.", "Its electrons could fill whole bands, but these overlap the next by at least 0.75 eV."], "on_the_method": {"known_error": "On compounds with a large volume per atom in our tests, it missed measured formation enthalpies by 0.06 eV per atom and volumes by 1.7% on average. Its competing phases and elements may have used any of our builds. Put on one zero, their energies agreed within 0.13 meV per atom in nine of ten, but about one magnetic run in fifty ended in another state."}}, "run_times": {"relaxation_and_ground_state": ["The learned potential PET-MAD, first guess at the structure, which DFT may not use (8 atoms): 13 s on 4 vCPUs (AMD EPYC).", "r²SCAN+rVV10 single point, 2 runs (8 atoms): 13 s (45 k-points, spin-polarised) and 14 s (128 k-points, light settings) on 4 vCPUs (AMD EPYC).", "r²SCAN+rVV10 single point, 3 runs (8 atoms): from 8 s (384 k-points) to 10 s (128 k-points, spin-polarised, light settings) on 16 vCPUs (AMD EPYC), summing to 28 s.", "r²SCAN+rVV10 relaxation (8 atoms, 144 k-points, 4 steps): 10 s on 16 vCPUs (AMD EPYC).", "r²SCAN+rVV10 single point with band energies (8 atoms, 200 k-points, bands at 269 k-points): 12 s on 16 vCPUs (AMD EPYC).", "r²SCAN+rVV10 single point with density of states (8 atoms, 80 k-points, 640-point k-mesh for the density of states): 11 s on 16 vCPUs (AMD EPYC).", "r²SCAN+rVV10+SOC single point with density of states (8 atoms, 80 k-points, 640-point k-mesh for the density of states): 34 s on 16 vCPUs (AMD EPYC).", "Together these used 28 vCPU-minutes."]}}